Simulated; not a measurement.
{"formula": "C14H7NaO8", "space_group": "P-1", "property": "electric field gradients and quadrupole couplings", "method": {"name": "r²SCAN+rVV10", "program": "dft", "known_error": "In our tests on 74 crystals, 83 quadrupole couplings of various elements lay typically 10% from the measured ones, and within 25% four times in five, though small ones can be far off."}, "notes": ["The gradients are for atoms at rest. Vzz is the tensor's principal value of largest size. A coupling is the size of eQVzz/h, for the isotope's tabulated quadrupole moment Q (Stone, IAEA, INDC(NDS)-0833, 2021). A site's number counts its element's sites in the structure's order.", "Our tests had no ²H. Where water or a CH₃, NH₃ or NH₄ group turns, a measured coupling is an average, and can be far smaller.", "The remaining notes are on the crystal's structure and ground state.", "The gap in r²SCAN+rVV10 is typically 20 to 30% too narrow, by our tests."], "caution": "Some of these results are doubtful; see the notes after them.", "values": {"sites": {"Na": {"Vzz_1e21_V_per_m2": -1.14, "asymmetry": 0.69, "Vzz_axis": "at 36° to its shortest bond (to O)", "isotope": "23Na", "quadrupole_coupling_size_MHz": 2.86, "highest_NQR_line_MHz": 1.54}, "H1": {"Vzz_1e21_V_per_m2": 3.24, "asymmetry": 0.12, "isotope": "2H", "quadrupole_coupling_size_MHz": 0.224, "highest_NQR_line_MHz": 0.175}, "H2": {"Vzz_1e21_V_per_m2": 3.87, "asymmetry": 0.1, "isotope": "2H", "quadrupole_coupling_size_MHz": 0.267, "highest_NQR_line_MHz": 0.207}, "H3": {"Vzz_1e21_V_per_m2": 2.78, "asymmetry": 0.04, "isotope": "2H", "quadrupole_coupling_size_MHz": 0.192, "highest_NQR_line_MHz": 0.146}, "H4": {"Vzz_1e21_V_per_m2": 2.78, "asymmetry": 0.07, "isotope": "2H", "quadrupole_coupling_size_MHz": 0.192, "highest_NQR_line_MHz": 0.147}, "H5": {"Vzz_1e21_V_per_m2": 2.78, "asymmetry": 0.05, "isotope": "2H", "quadrupole_coupling_size_MHz": 0.192, "highest_NQR_line_MHz": 0.147}, "H6": {"Vzz_1e21_V_per_m2": 2.84, "asymmetry": 0.06, "isotope": "2H", "quadrupole_coupling_size_MHz": 0.196, "highest_NQR_line_MHz": 0.15}, "H7": {"Vzz_1e21_V_per_m2": 0.94, "asymmetry": 0.32, "isotope": "2H", "quadrupole_coupling_size_MHz": 0.065, "highest_NQR_line_MHz": 0.054}, "C1": {"Vzz_1e21_V_per_m2": -3.98, "asymmetry": 0.52}, "C2": {"Vzz_1e21_V_per_m2": 4.07, "asymmetry": 0.09}, "C3": {"Vzz_1e21_V_per_m2": -1.57, "asymmetry": 0.95}, "C4": {"Vzz_1e21_V_per_m2": 3.41, "asymmetry": 0.25}, "C5": {"Vzz_1e21_V_per_m2": 2.87, "asymmetry": 0.06}, "C6": {"Vzz_1e21_V_per_m2": -3.96, "asymmetry": 0.46}, "C7": {"Vzz_1e21_V_per_m2": 1.74, "asymmetry": 0.95}, "C8": {"Vzz_1e21_V_per_m2": 3.22, "asymmetry": 0.35}, "C9": {"Vzz_1e21_V_per_m2": 2.17, "asymmetry": 0.11}, "C10": {"Vzz_1e21_V_per_m2": 3.89, "asymmetry": 0.13}, "C11": {"Vzz_1e21_V_per_m2": 2.74, "asymmetry": 0.43}, "C12": {"Vzz_1e21_V_per_m2": 3.11, "asymmetry": 0.17}, "C13": {"Vzz_1e21_V_per_m2": 3.61, "asymmetry": 0.37}, "C14": {"Vzz_1e21_V_per_m2": 3.66, "asymmetry": 0.63}, "O1": {"Vzz_1e21_V_per_m2": -13.2, "asymmetry": 0.88, "isotope": "17O", "quadrupole_coupling_size_MHz": 8.2, "highest_NQR_line_MHz": 2.21}, "O2": {"Vzz_1e21_V_per_m2": -13.2, "asymmetry": 0.35, "isotope": "17O", "quadrupole_coupling_size_MHz": 8.2, "highest_NQR_line_MHz": 2.4}, "O3": {"Vzz_1e21_V_per_m2": -13.7, "asymmetry": 0.21, "isotope": "17O", "quadrupole_coupling_size_MHz": 8.5, "highest_NQR_line_MHz": 2.53}, "O4": {"Vzz_1e21_V_per_m2": -13.9, "asymmetry": 0.09, "isotope": "17O", "quadrupole_coupling_size_MHz": 8.61, "highest_NQR_line_MHz": 2.58}, "O5": {"Vzz_1e21_V_per_m2": 14.5, "asymmetry": 0.15, "isotope": "17O", "quadrupole_coupling_size_MHz": 8.99, "highest_NQR_line_MHz": 2.69}, "O6": {"Vzz_1e21_V_per_m2": -14.4, "asymmetry": 0.05, "isotope": "17O", "quadrupole_coupling_size_MHz": 8.91, "highest_NQR_line_MHz": 2.67}, "O7": {"Vzz_1e21_V_per_m2": 10.5, "asymmetry": 0.77, "isotope": "17O", "quadrupole_coupling_size_MHz": 6.48, "highest_NQR_line_MHz": 1.78}, "O8": {"Vzz_1e21_V_per_m2": 11.3, "asymmetry": 0.16, "isotope": "17O", "quadrupole_coupling_size_MHz": 7.01, "highest_NQR_line_MHz": 2.09}}}, "structure": {"cell": {"a": 7.838, "b": 9.199, "c": 9.199, "alpha": 97.91, "beta": 106.5, "gamma": 111.55}, "sites": [["Na", "2i", 0.2436, 0.0207, 0.0942], ["H", "2i", 0.1028, 0.0754, 0.8061], ["H", "2i", 0.1282, 0.2246, 0.9328], ["H", "2i", 0.1396, 0.6761, 0.1676], ["H", "2i", 0.1647, 0.8883, 0.3841], ["H", "2i", 0.335, 0.2499, 0.6755], ["H", "2i", 0.3668, 0.4597, 0.8961], ["H", "2i", 0.5178, 0.8738, 0.1037], ["C", "2i", 0.2035, 0.4179, 0.1954], ["C", "2i", 0.174, 0.666, 0.2875], ["C", "2i", 0.2067, 0.5346, 0.3207], ["C", "2i", 0.1874, 0.7838, 0.4085], ["C", "2i", 0.2456, 0.5149, 0.4747], ["C", "2i", 0.2714, 0.2604, 0.3801], ["C", "2i", 0.2746, 0.3779, 0.5055], ["C", "2i", 0.2394, 0.7748, 0.5624], ["C", "2i", 0.2627, 0.6365, 0.6001], ["C", "2i", 0.3164, 0.3574, 0.6555], ["C", "2i", 0.3071, 0.6118, 0.7533], ["C", "2i", 0.3334, 0.4752, 0.7784], ["C", "2i", 0.2815, 0.9244, 0.6819], ["C", "2i", 0.3291, 0.7296, 0.8954], ["O", "2i", 0.0603, 0.1073, 0.8912], ["O", "2i", 0.1507, -0.0281, 0.6678], ["O", "2i", 0.1993, 0.7702, 0.9044], ["O", "2i", 0.1854, 0.4284, 0.0626], ["O", "2i", 0.2311, 0.2857, 0.2314], ["O", "2i", 0.3095, 0.1463, 0.3926], ["O", "2i", 0.457, -0.004, 0.7845], ["O", "2i", 0.5012, 0.7809, 1.0075]], "relaxed_in": "r²SCAN+rVV10", "starting_structure": "a measured one from the Crystallography Open Database"}, "ground_state": {"method": "r²SCAN+rVV10", "program": "dft", "energy_above_hull_meV_per_atom": 170, "magnetic_order": "none"}, "notes_on_the_results": {"notes": ["Where the asymmetry is near 1, Vzz's sign and axis say little.", "The remaining notes are on the crystal's structure and ground state.", "The crystal's relaxation moved far from the starting structure.", "Its volume ends 7% smaller than in the measured structure from which it began. The calculation leaves out thermal and zero-point expansion."]}, "run_times": {"this_property": ["r²SCAN+rVV10 single point with electric field gradients (60 atoms, 80 k-points): 33 s on 16 vCPUs (AMD EPYC)."]}}